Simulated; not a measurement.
{"formula": "SrAgScTe3", "space_group": "Cmcm", "property": "band gap under pressure", "method": {"name": "r²SCAN+rVV10, from cells of slightly less and more volume with the shape and atoms relaxed, at 0 K", "program": "dft", "known_error": "In our tests of r²SCAN on nine mostly stiff crystals without moments, the gap's dE/d ln V was on average 1.0 eV from the measured one and its dE/dP 7 meV per GPa, though a soft crystal's error per GPa can be many times that."}, "notes": ["The slopes leave out spin–orbit coupling, which can change them.", "The remaining notes are on the crystal's structure and ground state.", "r²SCAN+rVV10 puts Cu's and Ag's filled d levels too high, so such a compound's gap is typically 0.6 to 1.1 eV too narrow, and can close.", "With spin–orbit coupling a gap in r²SCAN+rVV10 is usually too narrow, so it needn't be nearer the real one than the gap without."], "caution": "The crystal's structure or ground state is in some doubt; see the notes after the results.", "structure": {"cell": {"a": 4.32, "b": 14.438, "c": 11.081}, "sites": [["Ag", "4c", 0, 0.4674, 0.25], ["Sr", "4c", 0, 0.7619, 0.25], ["Sc", "4a", 0, 0, 0], ["Te", "4c", 0, 0.0862, 0.25], ["Te", "8f", 0, 0.3611, 0.0456]], "relaxed_in": "r²SCAN+rVV10", "starting_structure": "a calculated one from the Alexandria database"}, "values": {"gap_slope_with_pressure_meV_per_GPa": -39.8, "gap_slope_with_log_volume_eV": 1.77, "least_direct_gap_slope_with_log_volume_eV": 1.32, "hydrostatic_bulk_modulus_GPa": 44.4}, "ground_state": {"method": "r²SCAN+rVV10", "program": "dft", "energy_above_hull_meV_per_atom": 36, "band_gap_eV": 0.66, "band_gap_with_spin_orbit_eV": 0.45, "magnetic_order": "none"}, "notes_on_the_results": {"notes": ["With 2% less and more volume (steps of 0.02 in ln V), and the shape and atoms relaxed, the pressure changes by +0.93 and −0.84 GPa, which is a bulk modulus of 44.4 GPa. Each 1% of volume changes a by 0.27%, b by 0.38% and c by 0.35%.", "The r²SCAN+rVV10 gap changes by −36 meV when squeezed and by +34 meV when stretched, so dE/d ln V is 1.77 eV and dE/dP is −39.8 meV per GPa.", "The least direct gap changes by −27 meV when squeezed and by +25 meV when stretched, so its dE/d ln V is 1.32 eV and its dE/dP is −29.7 meV per GPa.", "The remaining notes are on the crystal's structure and ground state.", "The crystal lies 36 meV per atom above another structure of this formula, one from OQMD in space group Pnma."]}, "run_times": {"this_property": ["r²SCAN+rVV10 relaxation in a fixed cell, 6 runs (12 atoms, 120 k-points): from 13 s (1 step) to 37 s (4 steps) on 16 vCPUs (Intel Xeon), summing to 2.4 min.", "r²SCAN+rVV10 single point with band energies, 3 runs (12 atoms, 80 k-points, bands at 54 k-points): 12 to 26 s each on 16 vCPUs (Intel Xeon), summing to 56 s.", "Together these used 53 vCPU-minutes."]}}